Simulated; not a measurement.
{"formula": "Ba2NiZn4", "space_group": "I4/mmm", "property": "orbital make-up of the electronic states", "method": {"name": "r²SCAN, with Löwdin's projections of the states", "program": "our DFT code", "known_error": "In our tests on 61 crystals, our DFT code and VASP agreed within 0.05 eV on a centre and 1 point on a share nine times in ten, but another choice of orbitals often changes a share by 10 to 60% of itself, and typically moves a centre by 0.1 eV, or by 0.3 for an early metal's d and 0.7 for a metal's p."}, "notes": ["Our DFT code projects the states on free atoms' orbitals, made orthogonal by Löwdin's method, and our own script averages over energy, so counts and shares are approximate.", "A shell's centre is the mean energy of the middle 80% of its filled states, over all its element's atoms, and its marks are the means around their 10% and 90% points. Its count includes its share of the bonds, so a formally empty shell has one too.", "In our tests against measurement (in arXiv:1505.05245 and arXiv:2007.11150), r²SCAN put the d states of Zn and Cd 1.6 to 3.2 eV too high.", "Energies are from the Fermi level, and states are counted down to −12 eV, or −17 for Ba 5p and Zn 3d. A shell may have gaps between its marks, so its centre is a mean and needn't be a level. Weight in a distant band can pull a mark far out, and the centre too.", "Densities of states are of both spins, and are converged to about 5%, except beside narrow peaks and in dips. Those at the Fermi level are averaged over about 0.1 eV, so beside a steep edge they take in its tail.", "The rest of the states lies in shells that aren't named, such as most elements' outer s, or in no orbital, as between the atoms. Most metals' empty p shells aren't projected on, so their neighbours' counts and shares take in part of that weight.", "The empty d shell of Ba is projected on for the shares, and not for the counts.", "The d shell of Ba is wide enough to take in part of the neighbours' states, so its weight at the Fermi level can be too high.", "These states are calculated without spin–orbit coupling, which would split Ba 5p."], "structure": {"cell": {"a": 4.707, "c": 17.059}, "sites": [["Ba", "4e", 0, 0, 0.3482], ["Ni", "2a", 0, 0, 0], ["Zn", "4c", 0, 0.5, 0], ["Zn", "4e", 0, 0, 0.1328]], "relaxed_in": "r²SCAN", "starting_structure": "a calculated one from the Alexandria database"}, "values": {"filled_shells": {"Ba 5p": {"electrons_per_atom": 6.0, "centre_eV": -14.22, "lower_mark_eV": -14.4, "upper_mark_eV": -14.1}, "Ni 3d": {"electrons_per_atom": 9.1, "centre_eV": -2.06, "lower_mark_eV": -3.0, "upper_mark_eV": -1.5}, "Zn 3d": {"electrons_per_atom": 10.0, "centre_eV": -7.23, "lower_mark_eV": -7.4, "upper_mark_eV": -7.0}}, "states_at_the_fermi_level_per_eV_per_atom": 0.7, "mean_states_per_eV_per_atom_in_ranges_from_the_fermi_level": {"−1.5 to 0 eV": 0.46, "−0.3 to 0 eV": 0.7, "0 to 0.3 eV": 0.61, "0 to 1.5 eV": 0.64}, "shares_at_the_fermi_level_percent": {"Ba 5d": 53, "Ni 3d": 9, "the rest": 38}, "states_at_the_fermi_level_per_eV_per_atom_of_its_element": {"Ba 5d": 1.29, "Ni 3d": 0.45, "Zn 3d": 0.005}}, "ground_state": {"method": "r²SCAN", "program": "our DFT code", "energy_above_hull_meV_per_atom": 86, "magnetic_order": "none"}, "notes_on_the_results": {"notes": ["Within 1.5 eV of the Fermi level the density of states, per eV and atom and averaged over about 0.1 eV, is highest (0.87) at +0.75 eV. It stays above half of that from −0.47 to +1.18 eV. Within 1.5 eV of the Fermi level it is lowest (0.27) at −0.90 eV."]}, "run_times": {"this_property": ["Our DFT code, r²SCAN single point with density of states, 2 runs (7 atoms, 8×8×8 k-mesh, 15×15×15 k-mesh for the density of states): 14 to 26 s each on 16 vCPUs (AMD EPYC).", "Of these, the runs added for the analysis of the shells (methods run: r²SCAN) used 3.7 vCPU-minutes.", "Of these, the runs added for the analysis of the Fermi level (methods run: r²SCAN) used 6.9 vCPU-minutes.", "A calculation may also rest on runs that weren't added for it."]}}